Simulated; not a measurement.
{"formula": "Ba2Fe2O5", "space_group": "Imma", "property": "band gap", "method": {"name": "HSE06, without phonons or spin–orbit coupling", "program": "dft", "known_error": "In our tests on 44 magnetic insulators of 3d metals, HSE06 missed the measured gap, mostly an edge of absorption, by 0.7 eV on average, and was usually too wide."}, "notes": ["Whether the gap is direct is judged in the zone of the magnetic cell, which is twice as large as the crystal's primitive cell and folds its bands.", "Excitations within a partly filled d shell can absorb light far below this gap.", "The remaining notes are on the crystal's structure and ground state.", "r²SCAN+U can choose the wrong magnetic order, or give one to a crystal that really has none."], "caution": "The crystal's structure or ground state is in some doubt; see the notes after the results.", "structure": {"cell": {"a": 5.795, "b": 15.535, "c": 5.885}, "sites": [["Ba", "8h", 0, 0.1163, 0.5003], ["Fe", "4a", 0, 0, 0], ["Fe", "4e", 0, 0.25, 0.0528], ["O", "4c", 0.25, 0.25, 0.25], ["O", "8g", 0.25, 0.0078, 0.25], ["O", "8h", 0, 0.1375, 0.9451]], "relaxed_in": "r²SCAN+U (U = 2.5 eV on Fe)", "starting_structure": "a calculated one from the Materials Project"}, "values": {"band_gap_eV": 3.17, "gap_type": "direct", "least_direct_gap_eV": 3.17, "sizes_of_the_largest_moments_within_atomic_spheres_μB": {"Fe": 4.02, "O": 0.11}}, "measured": ["Measured on BaFeO2.5 (monoclinic vacancy-ordered perovskite, P21/c): ordered moment 4.2 μB (for Fe, 300 K, neutron powder diffraction).", "Measured on BaFeO2.5 (monoclinic vacancy-ordered perovskite, P21/c): ordered moment 3.8 μB (for Fe, 300 K, neutron powder diffraction)."], "ground_state": {"method": "r²SCAN+U", "program": "dft", "energy_above_hull_meV_per_atom": 22, "band_gap_eV": 2.22, "magnetic_order": "antiferromagnetic"}, "notes_on_the_results": {"notes": ["The remaining notes are on the crystal's structure and ground state.", "The crystal's relaxation began in space group Ima2 with 18 atoms in the primitive cell, and ended within 0.03 Å of the higher symmetry of space group Imma.", "The crystal lies 22 meV per atom above another structure of this formula, one from the Materials Project in space group P2_1/c."]}, "run_times": {"this_property": ["HSE06 single point with band energies (36 atoms, 18 k-points, bands at 6 k-points, spin-polarised): 80 s on 32 vCPUs (AMD EPYC)."]}}